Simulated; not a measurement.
{"formula": "Sr2Sn", "space_group": "Pnma", "property": "electronic permittivity and Born charges", "method": {"name": "HSE06 perturbation theory, with the ions held, on the structure from r²SCAN", "program": "dft", "known_error": "In our tests of HSE06 on 19 crystals without moments, the electronic permittivity was typically 2% from the measured one, and at worst 35% too low."}, "notes": ["The structure's stability wasn't tested in HSE06.", "The values leave out spin–orbit coupling."], "caution": "Some of these results are doubtful; see the notes after them.", "structure": {"cell": {"a": 8.462, "b": 5.377, "c": 10.102}, "sites": [["Sr", "4c", 0.0205, 0.25, 0.1793], ["Sr", "4c", 0.1544, 0.25, 0.5745], ["Sn", "4c", 0.2518, 0.25, 0.8941]], "relaxed_in": "r²SCAN", "starting_structure": "a measured one from the Crystallography Open Database"}, "values": {"electronic_permittivity": null, "refractive_index": null, "principal_refractive_indices": null, "birefringence": null, "reflectance_below_the_gap": null, "electronic_polarisability_Å3_per_formula_unit": null, "electronic_permittivity_tensor": null, "born_charges_e": null}, "ground_state": {"method": "r²SCAN", "program": "dft", "energy_above_hull_meV_per_atom": 0, "magnetic_order": "none"}, "notes_on_the_results": {"notes": ["The numbers that follow are only as calculated, and are too unsure to count as results. The response to a field didn't converge with the k-points of our usual mesh, and no finer one was run.", "Electronic permittivity ε∞, with the ions held: 13.57 along a, 11.53 along b and 12.34 along c, with a mean of 12.48. Well below the gap and above the vibrations, the mean gives a refractive index of 3.532, and the birefringence is 0.288.", "Born charges in e, as means over directions: Sr1 +2.20 (principal values +1.97, +2.21 and +2.43), Sr2 +1.62 (principal values +1.44, +1.55 and +1.86), Sn −3.82.", "Where the gap without exact exchange is narrow or closed, as it is here, HSE06's electronic permittivity can be far off.", "The remaining notes are on the crystal's structure and ground state.", "Learned potentials relaxed some other structures of this formula and put them higher, and DFT didn't calculate them, so one may still be lower.", "At its size, the gap in r²SCAN is typically 20 to 40% too narrow, by our tests, and can be under half the real one."]}, "run_times": {"this_property": ["HSE06 single point (12 atoms, 24 k-points): 26 s on 16 vCPUs (AMD EPYC).", "HSE06 DFPT permittivity and Born charges with their ground state (12 atoms, 24 k-points): 19 min on 32 vCPUs (AMD EPYC).", "Together these used 10 vCPU-hours."]}}